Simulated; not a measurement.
{"series": "Cr adatoms at a close-packed step of metals' bcc (110) faces", "what_changes": "the substrate's metal", "about": "These values are gathered from the members' own records, and the series may have further members that aren't given here. A pair of members is compared in the methods that have both. The methods disagree on it if two put it in opposite orders, each by more than any stated margin, and it's otherwise too close to tell if one is within that margin. Signs are counted likewise. A percentage is null where the mean size is within the margin. Agreement between methods doesn't show that they're right.", "quantities": [{"quantity": "barrier for hopping along the step's foot, in eV", "methods_and_checks": ["Plane-wave PAW in the DFT code. Sites and paths were searched on a learned potential that was corrected to each member's first method, and were converged in every semilocal one, while any hybrid's values are single points. The steps lie only four to six rows apart, and wider terraces weren't tried. That, the slab's thinness and its k-mesh can each move a small value by a large part of itself. A barrier for hopping is the highest saddle on the lowest route that was found from the adatom's lowest site to a copy of it, less that site's energy. Against 5 measured barriers along steps, r²SCAN+rVV10's median error is 35% (0.27 eV), and against 10 measured Ehrlich–Schwoebel barriers it is 0.15 eV (120% of their mean size), with 0.68 eV the worst. PBEsol's are 39% and 136%, and RPBE's 30% and 98%. Always guessing the median measured value would err by 18% and 0.05 eV (44%), so both miss our marks. It was noticed afterwards that one measured descent probably counts from a trap at the step's brink. Counted so, r²SCAN+rVV10's median error falls to 0.10 eV (85%), which still misses. Real steps have kinks, at which descent can be easier."], "members": [{"member": "V(110)", "note": "Its own record lists a doubt, and the adatom is only metastable on the surface.", "PBEsol": 0.204, "RPBE": 0.198}, {"member": "Fe(110)", "note": "Its own record lists a doubt.", "RPBE": 0.167, "r²SCAN+rVV10": 0.146}, {"member": "Nb(110)", "note": "Its own record lists a doubt.", "PBEsol": 0.324, "r²SCAN+rVV10": 0.227, "RPBE": 0.256}, {"member": "Mo(110)", "note": "Its own record lists a doubt.", "r²SCAN+rVV10": 0.322, "PBEsol": 0.438}, {"member": "Ta(110)", "note": "Its own record lists a doubt.", "PBEsol": 0.406, "r²SCAN+rVV10": 0.287, "RPBE": 0.323}, {"member": "W(110)", "note": "Its own record lists a doubt.", "r²SCAN+rVV10": 0.369, "PBEsol": 0.519, "RPBE": 0.398}]}, {"quantity": "Ehrlich–Schwoebel barrier, by exchange, in eV", "methods_and_checks": ["Plane-wave PAW in the DFT code. Sites and paths were searched on a learned potential that was corrected to each member's first method, and were converged in every semilocal one, while any hybrid's values are single points. The steps lie only four to six rows apart, and wider terraces weren't tried. That, the slab's thinness and its k-mesh can each move a small value by a large part of itself. An Ehrlich–Schwoebel barrier is the descent's saddle less that of the terrace's hop. Against 5 measured barriers along steps, r²SCAN+rVV10's median error is 35% (0.27 eV), and against 10 measured Ehrlich–Schwoebel barriers it is 0.15 eV (120% of their mean size), with 0.68 eV the worst. PBEsol's are 39% and 136%, and RPBE's 30% and 98%. Always guessing the median measured value would err by 18% and 0.05 eV (44%), so both miss our marks. It was noticed afterwards that one measured descent probably counts from a trap at the step's brink. Counted so, r²SCAN+rVV10's median error falls to 0.10 eV (85%), which still misses. Real steps have kinks, at which descent can be easier."], "members": [{"member": "V(110)", "note": "Its own record lists a doubt, and the adatom is only metastable on the surface.", "PBEsol": -0.048, "RPBE": 0.451}, {"member": "Fe(110)", "note": "Its own record lists a doubt.", "RPBE": 0.477, "r²SCAN+rVV10": 0.535}]}, {"quantity": "energy at the step's foot, from the terrace, in eV", "methods_and_checks": ["Plane-wave PAW in the DFT code. Sites and paths were searched on a learned potential that was corrected to each member's first method, and were converged in every semilocal one, while any hybrid's values are single points. The steps lie only four to six rows apart, and wider terraces weren't tried. That, the slab's thinness and its k-mesh can each move a small value by a large part of itself. It is negative where the step's foot binds the adatom more strongly than the terrace does. It wasn't checked against measurements."], "members": [{"member": "V(110)", "note": "Its own record lists a doubt, and the adatom is only metastable on the surface.", "RPBE": -0.444}, {"member": "Fe(110)", "note": "Its own record lists a doubt.", "RPBE": -0.392, "r²SCAN+rVV10": -0.383}, {"member": "Nb(110)", "note": "Its own record lists a doubt.", "PBEsol": -0.794, "r²SCAN+rVV10": -0.623, "RPBE": -0.588}, {"member": "Mo(110)", "note": "Its own record lists a doubt.", "r²SCAN+rVV10": -0.589, "PBEsol": -0.581, "RPBE": -0.504}, {"member": "Ta(110)", "note": "Its own record lists a doubt."}, {"member": "W(110)", "note": "Its own record lists a doubt.", "r²SCAN+rVV10": -0.489, "PBEsol": -0.461, "RPBE": -0.384}]}, {"quantity": "adsorption energy at the step's foot, in eV", "methods_and_checks": ["Plane-wave PAW in the DFT code. Sites and paths were searched on a learned potential that was corrected to each member's first method, and were converged in every semilocal one, while any hybrid's values are single points. The steps lie only four to six rows apart, and wider terraces weren't tried. That, the slab's thinness and its k-mesh can each move a small value by a large part of itself. An adsorption energy is from the clean slab and the free atom, and is negative where the atom binds. Against 26 measured adsorption energies of metal atoms, nearly all on metals, r²SCAN+rVV10's median error is 26% (0.53 eV; always guessing the measured median gives 15%), and it binds too strongly in 21. That misses our mark of 10%."], "members": [{"member": "V(110)", "note": "Its own record lists a doubt, and the adatom is only metastable on the surface.", "PBEsol": -4.202, "r²SCAN+rVV10": -3.523, "RPBE": -3.239}, {"member": "Fe(110)", "note": "Its own record lists a doubt.", "RPBE": -3.482, "r²SCAN+rVV10": -3.716}, {"member": "Nb(110)", "note": "Its own record lists a doubt.", "PBEsol": -3.825, "r²SCAN+rVV10": -3.416, "RPBE": -3.017}, {"member": "Mo(110)", "note": "Its own record lists a doubt.", "r²SCAN+rVV10": -3.563, "PBEsol": -4.034, "RPBE": -3.147}, {"member": "Ta(110)", "note": "Its own record lists a doubt.", "PBEsol": -4.146, "r²SCAN+rVV10": -3.742, "RPBE": -3.309}, {"member": "W(110)", "note": "Its own record lists a doubt.", "r²SCAN+rVV10": -3.773, "PBEsol": -4.261, "RPBE": -3.349}], "agreement": {"margin": 0.02, "all methods": {"on_each_member's_sign": {"agree": 6, "disagree": 0}, "on_each_pair's_order": {"agree": 11, "disagree": 4}}, "RPBE against r²SCAN+rVV10": {"on_each_member's_sign": {"agree": 6, "disagree": 0}, "on_each_pair's_order": {"agree": 12, "disagree": 3}, "mean_difference": 0.365, "mean_absolute_difference_as_percent_of_the_mean_size": 10.1, "mean_absolute_difference_in_changes_between_members_as_percent_of_their_mean_size": 55.2}, "PBEsol against r²SCAN+rVV10": {"on_each_member's_sign": {"agree": 5, "disagree": 0}, "on_each_pair's_order": {"agree": 8, "disagree": 2}, "mean_difference": -0.49, "mean_absolute_difference_as_percent_of_the_mean_size": 13.6, "mean_absolute_difference_in_changes_between_members_as_percent_of_their_mean_size": 67.4}}}, {"quantity": "Ehrlich–Schwoebel barrier, by a hop, in eV", "methods_and_checks": ["Plane-wave PAW in the DFT code. Sites and paths were searched on a learned potential that was corrected to each member's first method, and were converged in every semilocal one, while any hybrid's values are single points. The steps lie only four to six rows apart, and wider terraces weren't tried. That, the slab's thinness and its k-mesh can each move a small value by a large part of itself. An Ehrlich–Schwoebel barrier is the descent's saddle less that of the terrace's hop. Against 5 measured barriers along steps, r²SCAN+rVV10's median error is 35% (0.27 eV), and against 10 measured Ehrlich–Schwoebel barriers it is 0.15 eV (120% of their mean size), with 0.68 eV the worst. PBEsol's are 39% and 136%, and RPBE's 30% and 98%. Always guessing the median measured value would err by 18% and 0.05 eV (44%), so both miss our marks. It was noticed afterwards that one measured descent probably counts from a trap at the step's brink. Counted so, r²SCAN+rVV10's median error falls to 0.10 eV (85%), which still misses. Real steps have kinks, at which descent can be easier."], "members": [{"member": "Fe(110)", "note": "Its own record lists a doubt.", "RPBE": 0.894, "r²SCAN+rVV10": 0.993}, {"member": "Mo(110)", "note": "Its own record lists a doubt.", "r²SCAN+rVV10": 0.649, "PBEsol": 0.755, "RPBE": 0.579}, {"member": "Ta(110)", "note": "Its own record lists a doubt."}, {"member": "W(110)", "note": "Its own record lists a doubt.", "r²SCAN+rVV10": 0.599, "PBEsol": 0.734, "RPBE": 0.551}]}]}